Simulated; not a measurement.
{"film": "amorphous In–Ga–Zn oxide (In:Ga:Zn = 1:2:1)", "defect": "none", "method": "Plane-wave PAW DFT in VASP 6.6.1, with the potentials In_d, Ga_d_GW, Zn, O and H, at 450 eV, in a periodic amorphous cell of about 72 metal atoms, made self-consistent at the one k-point (¼, ¼, ¼). Each run begins with a rough one in PBEsol, which in a charged cell gives a BRMIX warning, as it starts from neutral atoms. Every run is a single point at a structure that r²SCAN relaxed in our DFT code, in a cell that a learned potential had quenched. r²SCAN and LAK are meta-GGAs, and HSE06 is a screened hybrid. A shift is a core electron's binding energy, as XPS sees it, less its element's mean in the perfect cell. An initial-state shift has no hole, and is that of the depth of r²SCAN's 1s level, for the metals too. A shift with the hole comes from the cost in total energy of taking an electron from one atom's O 1s, In 3d, Ga 2p or Zn 2p shell and out of the cell, while the valence electrons relax, without spin, and the atoms and the other core electrons are held. That cost less the 1s level's depth is set against its mean over eight O, or two atoms of that metal, drawn at random from the perfect cell, and the difference is added to the initial-state shift. So a cell's drawn atoms of one element have the same mean shift in every method, and the methods' agreement on the metals is partly by construction. The crystals were relaxed in r²SCAN in VASP, and then run likewise. In, Ga and Zn count as bonded to O within 2.65, 2.35 and 2.5 Å, and to H within 2.45, 2.2 and 2.25, and H to O within 1.3.", "film's_making": "The film is modelled by 8 cubic, periodic and stoichiometric cells of 171 atoms, with no surface and no hydrogen of their own. A learned potential cooled each from a melt, at 10 K/ps from 1,900 to 700 K, at no pressure. r²SCAN relaxed the cells to zero pressure, though a cube keeps a shear stress of about 1 GPa, and aged them: it put a vacancy (neutral, and +2) or a proton at each O, or a hydride beside each metal atom, relaxed, undid that and relaxed again, and kept any form that was over 0.04 eV lower with no O–O or metal–metal bond. A wider search can still find lower ones. A sputtered or ALD film isn't made so, and its structure may differ.", "known_errors": "An initial-state shift can have the wrong sign beside a defect: in our first 450 or so defects, r²SCAN's hole added 0.4 to 1.0 eV at a hydroxyl, and took 0.3 to 1.0 eV from a metal with trapped electrons, 0.2 ± 0.1 from a hydride's metal and 0.1 ± 0.2 from an O beside a vacancy. Beside a charged defect that was alone, with no free carriers, the shifts would be roughly 0.2 eV higher for each positive charge and lower for each negative one, which can be 100% of them, and that isn't added. The few drawn atoms leave the zero of the shifts with a hole unsure by about 0.04 eV, or 8% of a shift of 0.5 eV. In five defects' cells, a cutoff of 600 eV or four k-points moved r²SCAN's shifts by at most 0.01 eV, or 2% of their mean size. Between gases, such shifts were within about 5% of those of PySCF with all electrons, though each metal had only two or three gases. No larger cell was tried, and no second code has repeated a film.", "lab_check": "Against hydroxyls' measured O 1s shifts in eight crystalline hydroxides and oxyhydroxides, r²SCAN's were 14% (0.16 eV) off on average, mostly too small, which passes our bar of 25%. LAK's and HSE06's were 12% off. In amorphous InGaZnO₄, ZnGa₂O₄ and ZnAl₂O₄, seven separations of O 1s from a metal's line, less the same in that metal's own oxide, were 92% (0.23 eV) off in r²SCAN, which misses that bar, though the sources themselves scatter by 0.1 to 0.3 eV. The shifts of metal–metal bonds in GaSe and InSe had the right sign and were 33% too small, but are too few for a test. No shift at a vacancy or a hydride was checked.", "series": "XPS shifts: perfect cells of amorphous In–Ga–Zn oxide (In:Ga:Zn = 1:2:1)", "cell": {"name": "cell 2", "atoms": "In18 Ga36 Zn18 O99", "side_Å": 12.88, "film's_density_g/cm³": 5.66}, "atoms": [{"line": "In 3d of atom 6", "neighbours": "O at 2.14, 2.15, 2.17, 2.19, 2.34 and 2.36 Å; nearest metal Zn at 2.93 Å", "initial-state_shift_in_r²SCAN_eV": 0.09, "shift_with_the_hole_eV": {"r²SCAN": 0.05, "LAK": 0.07, "HSE06": 0.04}}, {"line": "In 3d of atom 14", "neighbours": "O at 2.10, 2.10, 2.10, 2.13 and 2.22 Å; nearest metal Ga at 2.99 Å", "initial-state_shift_in_r²SCAN_eV": 0.12, "shift_with_the_hole_eV": {"r²SCAN": 0.16, "LAK": 0.14, "HSE06": 0.17}}, {"line": "Ga 2p of atom 27", "neighbours": "O at 1.89, 1.90, 1.91, 1.96 and 2.03 Å; nearest metal Zn at 2.87 Å", "initial-state_shift_in_r²SCAN_eV": -0.03, "shift_with_the_hole_eV": {"r²SCAN": -0.07, "LAK": -0.05, "HSE06": -0.07}}, {"line": "Ga 2p of atom 47", "neighbours": "O at 1.83, 1.83, 1.84 and 1.89 Å; nearest metal Ga at 2.83 Å", "initial-state_shift_in_r²SCAN_eV": 0.05, "shift_with_the_hole_eV": {"r²SCAN": 0.09, "LAK": 0.07, "HSE06": 0.1}}, {"line": "Zn 2p of atom 68", "neighbours": "O at 1.94, 2.05, 2.07, 2.09 and 2.13 Å; nearest metal Ga at 2.83 Å", "initial-state_shift_in_r²SCAN_eV": -0.18, "shift_with_the_hole_eV": {"r²SCAN": -0.13, "LAK": -0.15, "HSE06": -0.14}}, {"line": "Zn 2p of atom 69", "neighbours": "O at 1.94, 2.01, 2.05 and 2.06 Å; nearest metal Zn at 2.99 Å", "initial-state_shift_in_r²SCAN_eV": 0.25, "shift_with_the_hole_eV": {"r²SCAN": 0.21, "LAK": 0.22, "HSE06": 0.21}}, {"line": "O 1s of atom 74", "neighbours_(and_how_many_O_each_metal_has)": "Ga at 1.89 Å (4 O), Zn at 1.97 Å (4 O), Zn at 2.06 Å (4 O), In at 2.15 Å (5 O)", "initial-state_shift_in_r²SCAN_eV": 0.66, "shift_with_the_hole_eV": {"r²SCAN": 0.63, "LAK": 0.63, "HSE06": 0.65}}, {"line": "O 1s of atom 75", "neighbours_(and_how_many_O_each_metal_has)": "Ga at 1.85 Å (4 O), Ga at 1.96 Å (5 O), Zn at 2.08 Å (5 O), In at 2.19 Å (5 O)", "initial-state_shift_in_r²SCAN_eV": 0.23, "shift_with_the_hole_eV": {"r²SCAN": 0.32, "LAK": 0.3, "HSE06": 0.33}}, {"line": "O 1s of atom 144", "neighbours_(and_how_many_O_each_metal_has)": "Ga at 1.85 Å (5 O), Zn at 1.91 Å (4 O), In at 2.13 Å (7 O)", "initial-state_shift_in_r²SCAN_eV": -0.68, "shift_with_the_hole_eV": {"r²SCAN": -0.67, "LAK": -0.68, "HSE06": -0.71}}, {"line": "O 1s of atom 155", "neighbours_(and_how_many_O_each_metal_has)": "Ga at 1.86 Å (5 O), In at 2.08 Å (5 O), In at 2.08 Å (5 O)", "initial-state_shift_in_r²SCAN_eV": -0.28, "shift_with_the_hole_eV": {"r²SCAN": -0.39, "LAK": -0.4, "HSE06": -0.37}}, {"line": "O 1s of atom 156", "neighbours_(and_how_many_O_each_metal_has)": "Zn at 1.96 Å (4 O), In at 2.10 Å (5 O), Ga at 2.14 Å (5 O), In at 2.16 Å (6 O)", "initial-state_shift_in_r²SCAN_eV": 0.01, "shift_with_the_hole_eV": {"r²SCAN": -0.1, "LAK": -0.11, "HSE06": -0.11}}, {"line": "O 1s of atom 159", "neighbours_(and_how_many_O_each_metal_has)": "Ga at 1.91 Å (4 O), Zn at 1.97 Å (5 O), Zn at 2.05 Å (4 O), Zn at 2.10 Å (4 O)", "initial-state_shift_in_r²SCAN_eV": 0.33, "shift_with_the_hole_eV": {"r²SCAN": 0.28, "LAK": 0.29, "HSE06": 0.27}}, {"line": "O 1s of atom 167", "neighbours_(and_how_many_O_each_metal_has)": "Ga at 1.83 Å (4 O), Zn at 1.89 Å (4 O), In at 2.05 Å (5 O)", "initial-state_shift_in_r²SCAN_eV": -0.06, "shift_with_the_hole_eV": {"r²SCAN": 0.04, "LAK": 0.04, "HSE06": 0.03}}, {"line": "O 1s of atom 168", "neighbours_(and_how_many_O_each_metal_has)": "Ga at 1.85 Å (4 O), Ga at 1.97 Å (5 O), In at 2.10 Å (5 O)", "initial-state_shift_in_r²SCAN_eV": 0.19, "shift_with_the_hole_eV": {"r²SCAN": 0.28, "LAK": 0.31, "HSE06": 0.29}}], "initial-state_shifts_of_all_its_atoms_in_r²SCAN_eV": {"In": {"atoms": 18, "standard_deviation": 0.24, "least": -0.74, "most": 0.35, "mean_by_neighbours,_where_three_or_more_have_them": {"the 10 with 5 O": 0.07, "the 6 with 6 O": -0.1}}, "Ga": {"atoms": 36, "standard_deviation": 0.19, "least": -0.33, "most": 0.32, "mean_by_neighbours,_where_three_or_more_have_them": {"the 24 with 4 O": 0.05, "the 12 with 5 O": -0.11}}, "Zn": {"atoms": 18, "standard_deviation": 0.22, "least": -0.29, "most": 0.48, "mean_by_neighbours,_where_three_or_more_have_them": {"the 11 with 4 O": 0.0, "the 7 with 5 O": 0.0}}, "O": {"atoms": 99, "standard_deviation": 0.33, "least": -0.68, "most": 0.82, "mean_by_neighbours,_where_three_or_more_have_them": {"the 13 with Ga2Zn": 0.05, "the 4 with Ga2Zn2": 0.18, "the 8 with Ga3": 0.21, "the 12 with In2Ga": -0.02, "the 4 with In2Ga2": -0.02, "the 8 with In2GaZn": 0.1, "the 16 with InGa2": 0.11, "the 3 with InGa3": -0.12, "the 11 with InGaZn": -0.32, "the 9 with InGaZn2": -0.06}}}, "mean_binding_energy_of_O_1s_less_a_metal_line's,_less_the_same_in_its_crystalline_oxide_eV": {"In 3d, against In₂O₃": {"r²SCAN": 0.08, "LAK": 0.07, "HSE06": 0.04}, "Ga 2p, against β-Ga₂O₃": {"r²SCAN": -0.27, "LAK": -0.27, "HSE06": -0.27}, "Zn 2p, against ZnO": {"r²SCAN": -0.36, "LAK": -0.37, "HSE06": -0.32}}, "mean_seconds_for_one_hole_on_16_vCPUs,_with_the_last_two_starting_from_r²SCAN's_orbitals": {"the start in PBEsol": 312, "r²SCAN": 529, "LAK": 538, "HSE06": 3429}, "run_times": ["r²SCAN ground state, with core levels and field gradients, in VASP (171 atoms): 745 s on 16 vCPUs (AMD EPYC).", "single points with a core hole in r²SCAN, then LAK, then HSE06, in VASP, 14 runs (171 atoms): 3,309 to 6,394 s each on 16 vCPUs (AMD EPYC, Intel Xeon).", "LAK ground state, with core levels and field gradients, in VASP (171 atoms): 517 s on 16 vCPUs (AMD EPYC).", "HSE06 ground state, with core levels and field gradients, in VASP (171 atoms): 4,186 s on 16 vCPUs (AMD EPYC)."]}